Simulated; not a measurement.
{"formula": "YZrCu6", "space_group": "Pmm2", "property": "orbital make-up of the electronic states", "method": {"name": "r²SCAN, with Löwdin's projections of the states", "program": "our DFT code", "known_error": "In our tests on 61 crystals, our DFT code and VASP agreed within 0.05 eV on a centre and 1 point on a share nine times in ten, but another choice of orbitals often changes a share by 10 to 60% of itself, and typically moves a centre by 0.1 eV, or by 0.3 for an early metal's d and 0.7 for a metal's p."}, "notes": ["Our DFT code projects the states on free atoms' orbitals, made orthogonal by Löwdin's method, and our own script averages over energy, so counts and shares are approximate.", "A shell's centre is the mean energy of the middle 80% of its filled states, over all its element's atoms, and its marks are the means around their 10% and 90% points. Its count includes its share of the bonds, so a formally empty shell has one too.", "Energies are from the Fermi level, and states are counted down to −12 eV, or −17 for Y 4d and Zr 4d. A shell may have gaps between its marks, so its centre is a mean and needn't be a level. Weight in a distant band can pull a mark far out, and the centre too.", "Densities of states are of both spins, and are converged to about 5%, except beside narrow peaks and in dips. Those at the Fermi level are averaged over about 0.1 eV, so beside a steep edge they take in its tail.", "The rest of the states lies in shells that aren't named, such as most elements' outer s, or in no orbital, as between the atoms. Most metals' empty p shells aren't projected on, so their neighbours' counts and shares take in part of that weight.", "The d shell of Y is wide enough to take in part of the neighbours' states, so its weight in the filled states and at the Fermi level can be too high."], "structure": {"cell": {"a": 4.318, "b": 5.845, "c": 4.82}, "sites": [["Y", "1a", 0, 0, 0], ["Zr", "1d", 0.5, 0.5, 0.2935], ["Cu", "1b", 0, 0.5, 0.946], ["Cu", "1c", 0.5, 0, 0.419], ["Cu", "2g", 0, 0.2658, 0.4957], ["Cu", "2h", 0.5, 0.2869, 0.7914]], "relaxed_in": "r²SCAN", "starting_structure": "a calculated one from the Open Quantum Materials Database"}, "values": {"filled_shells": {"Y 4d": {"electrons_per_atom": 2.4, "centre_eV": -2.46, "lower_mark_eV": -5.0, "upper_mark_eV": -0.3}, "Zr 4d": {"electrons_per_atom": 3.4, "centre_eV": -2.33, "lower_mark_eV": -5.0, "upper_mark_eV": -0.2}, "Cu 3d": {"electrons_per_atom": 9.7, "centre_eV": -3.2, "lower_mark_eV": -4.3, "upper_mark_eV": -2.2}}, "states_at_the_fermi_level_per_eV_per_atom": 0.63, "mean_states_per_eV_per_atom_in_ranges_from_the_fermi_level": {"−1.5 to 0 eV": 0.51, "−0.3 to 0 eV": 0.58, "0 to 0.3 eV": 0.53, "0 to 1.5 eV": 0.46}, "shares_at_the_fermi_level_percent": {"Zr 4d": 38, "Y 4d": 16, "Cu 3d": 14, "the rest": 32}, "states_at_the_fermi_level_per_eV_per_atom_of_its_element": {"Y 4d": 0.82, "Zr 4d": 1.88, "Cu 3d": 0.12}}, "ground_state": {"method": "r²SCAN", "program": "our DFT code", "energy_above_hull_meV_per_atom": 70, "magnetic_order": "none"}, "notes_on_the_results": {"notes": ["Within 1.5 eV of the Fermi level the density of states, per eV and atom and averaged over about 0.1 eV, is highest (0.63) at −0.05 eV. Within 1.5 eV of the Fermi level it is lowest (0.35) at +0.50 eV."]}, "run_times": {"this_property": ["Our DFT code, r²SCAN single point with density of states (8 atoms, 384 k-points, 2,310-point k-mesh for the density of states): 42 s on 16 vCPUs (AMD EPYC)."]}}